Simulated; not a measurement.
{"formula": "SrCO3", "space_group": "Pmmn", "property": "electric field gradients and quadrupole couplings", "method": {"name": "r²SCAN", "program": "dft", "known_error": "In our tests on 74 crystals, 83 quadrupole couplings of various elements lay typically 10% from the measured ones, and within 25% four times in five, though small ones can be far off."}, "notes": ["The gradients are for atoms at rest. Vzz is the tensor's principal value of largest size. A coupling is the size of eQVzz/h, for the isotope's tabulated quadrupole moment Q (Stone, IAEA, INDC(NDS)-0833, 2021). A site's number counts its element's sites in the structure's order.", "The remaining notes are on the crystal's structure and ground state.", "The gap in r²SCAN is typically 20 to 30% too narrow, by our tests."], "caution": "Some of these results are doubtful; see the notes after them.", "values": {"sites": {"Sr": {"Vzz_1e21_V_per_m2": 8.43, "asymmetry": 0.43, "isotope": "87Sr", "quadrupole_coupling_size_MHz": 62.2, "highest_NQR_line_MHz": 10.2}, "C": {"Vzz_1e21_V_per_m2": 2.95, "asymmetry": 0.01}, "O1": {"Vzz_1e21_V_per_m2": 11.4, "asymmetry": 0.92, "Vzz_axis": "along c (towards a neighbouring C)", "isotope": "17O", "quadrupole_coupling_size_MHz": 7.05, "highest_NQR_line_MHz": 1.89}, "O2": {"Vzz_1e21_V_per_m2": -12.0, "asymmetry": 0.95, "Vzz_axis": "at 90° to its shortest bond (to C)", "isotope": "17O", "quadrupole_coupling_size_MHz": 7.42, "highest_NQR_line_MHz": 1.98}}}, "measured": ["Measured on SrCO3 (Pnma): field gradient asymmetry 0.16 (for Sr, by nuclear magnetic resonance, on a powder).", "Measured on SrCO3 (Pnma): quadrupole coupling 8.4 MHz (for Sr, for ⁸⁷Sr, by nuclear magnetic resonance, on a powder)."], "structure": {"origin_choice": 2, "cell": {"a": 5.014, "b": 5.212, "c": 4.449}, "sites": [["Sr", "2a", 0.25, 0.25, 0.1191], ["C", "2b", 0.25, 0.75, 0.4941], ["O", "2b", 0.25, 0.75, 0.2034], ["O", "4e", 0.25, 0.5356, 0.6361]], "relaxed_in": "r²SCAN", "starting_structure": "a calculated one from the Open Quantum Materials Database"}, "ground_state": {"method": "r²SCAN", "program": "dft", "energy_above_hull_meV_per_atom": 91, "magnetic_order": "none"}, "notes_on_the_results": {"notes": ["By Löwdin's projections, O1's p orbital along the axis of Vzz holds 1.42 electrons, and the two across it 1.72 each on average; O2's p orbital along the axis of Vzz holds 1.80 electrons, and the two across it 1.52 each on average. These counts move charge from anions to cations, so they compare only between sites with like neighbours, and to about 0.03 electron. In our tests such counts followed large changes of a gradient, but not always those of about 10%.", "Where the asymmetry is near 1, Vzz's sign and axis say little.", "The remaining notes are on the crystal's structure and ground state.", "The crystal lies 91 meV per atom above another structure of this formula, a measured one (COD 9008198) in space group Pnma."]}, "run_times": {"this_property": ["r²SCAN single point with electric field gradients (10 atoms, 300 k-points): 3 s on 4 vCPUs (AMD EPYC).", "r²SCAN single point (10 atoms, 300 k-points): 5 s on 4 vCPUs (AMD EPYC).", "Together these used 32 vCPU-seconds."]}}